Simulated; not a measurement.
{"formula": "VNiSi", "space_group": "Pnma", "property": "pair of antisites", "of": {"defect": "Ni and V on each other's sites", "charge": 0}, "method": {"name": "r²SCAN supercell, relaxed in a fixed cell", "program": "dft", "known_error": "It wasn't checked against measurement; in our tests larger cells changed it by up to 0.52 eV, and may change it by more where the two atoms aren't neighbours or leave their sites."}, "notes": ["Two nearby atoms of unlike elements, from among Ni, Si and V, were exchanged in an antiferromagnetic supercell of 72 atoms that repeats every 9.7 Å, and all atoms were relaxed in the fixed cell.", "The remaining notes are on the crystal's structure and ground state.", "r²SCAN can give a metal moments that are too large, or that the real one lacks, and can choose the wrong order."], "caution": "Some of these results are doubtful; see the notes after them.", "values": {"energy_to_exchange_two_nearby_atoms_eV": 1.86}, "structure": {"cell": {"a": 5.912, "b": 3.616, "c": 6.841}, "sites": [["V", "4c", 0.0251, 0.25, 0.1755], ["Ni", "4c", 0.145, 0.25, 0.56], ["Si", "4c", 0.2666, 0.25, 0.8748]], "relaxed_in": "r²SCAN", "starting_structure": "a calculated one from the Materials Project"}, "ground_state": {"method": "r²SCAN", "program": "dft", "energy_above_hull_meV_per_atom": 0, "magnetic_order": "antiferromagnetic"}, "notes_on_the_results": {"notes": ["Those differ slightly, which adds to the error of any difference between the runs, and can by itself fail a check.", "The cheapest pair is Ni–V (2.76 Å), whose exchange takes 1.86 eV.", "The mean distance to the atoms that were nearest to each site goes from 2.27 to 2.37 Å with V on Ni's site (4 Si) and from 2.66 to 2.64 Å with Ni on V's site (1 V, 5 Ni and 5 Si, which end at 2.37 to 2.86 Å).", "The exchanged atoms' moments: V −0.1 μB, against +1.3 on its own site. Each is counted in a sphere whose size follows the atom's shortest bond, so part of a change can come from that. It has a net moment of 0.06 μB.", "A learned potential (PET-OMat) gave DFT its first guesses, and found no other low minimum by pushing the atoms around this pair, leaving aside any in which it goes back. Also relaxed: Ni–V (2.75 Å), 0.24 eV higher; Ni–V (2.72 Å), 0.29 eV higher; Ni–Si (2.27 Å), 1.01 eV higher; Ni–Si (2.28 Å), 1.01 eV higher. That comparison is only on the relaxation's coarser k-points. Further pairs were relaxed only with that potential, which puts Si–V (2.50 Å), Si–V (2.52 Å) and Si–V (2.58 Å) higher, though it can misrank them."]}, "run_times": {"this_property": ["The learned potential PET-OMat, relaxations of a supercell with an antisite pair (72 atoms, 8 defect positions): 40 s on 16 vCPUs (AMD EPYC).", "r²SCAN relaxation in a fixed cell, 5 runs (72 atoms, 18 k-points, spin-polarised): from 85 s (4 steps) to 4.9 min (5 steps) on 16 vCPUs, summing to 12 min.", "r²SCAN single point, 19 runs (spin-polarised): from 13 s (12 atoms, 108 k-points) to 16 min (72 atoms, 180 k-points) on 16 vCPUs, summing to 53 min.", "r²SCAN relaxation in a fixed cell (72 atoms, 18 k-points, spin-polarised, 5 steps): 31 min on 16 vCPUs (Intel Xeon).", "Together these used 26 vCPU-hours.", "Its runs, timed or not, include those on the perfect crystal."]}}